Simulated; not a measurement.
{"formula": "Sc5ZrZn4", "space_group": "P4/mmm", "property": "surface energy and work function", "of": {"face": "(0 0 1)", "terminations": ["Zr, with Sc at 2.22 Å beneath it as cut", "Sc, with Zn at 1.73 Å, Sc at 3.42 Å and Zn at 5.10 Å beneath it as cut"]}, "method": {"name": "r²SCAN on a slab", "program": "dft", "known_error": "In our r²SCAN tests, work functions were 0.2 eV too low on average and up to 0.7 (37 faces of 16 crystals), and five elements' mean surface energies within 21% of measurement; compounds' are untested."}, "notes": ["The surface stress is rough: in our test on one face of a metal, it went from 0.8 to 1.9 N/m with the mesh and the thickness.", "The cut breaks 36.8 Sc–Zr (3.22 Å) bonds per nm², for the two new faces together.", "The slab's two sides differ, so its energy and stress are their means, and any pair of numbers is in the order of the terminations.", "The slab is bare and stoichiometric. A learned potential (PET-OMat) chose its cut and starting positions, from which r²SCAN relaxed it, with its middle held. A reconstruction may have been missed, and no other thickness was tried."], "values": {"mean_surface_energy_J_per_m2": 1.53, "work_function_eV": [3.32, 3.33], "mean_tensile_surface_stress_averaged_over_directions_N_per_m": 1.2, "outer_atoms_move_out_from_slab_middle_A": [{"Zr": -0.14}, {"Sc": -0.15}]}, "structure": {"cell": {"a": 3.297, "c": 18.029}, "sites": [["Sc", "1a", 0, 0, 0], ["Sc", "2g", 0, 0, 0.1868], ["Sc", "2g", 0, 0, 0.3767], ["Zr", "1d", 0.5, 0.5, 0.5], ["Zn", "2h", 0.5, 0.5, 0.0941], ["Zn", "2h", 0.5, 0.5, 0.2808]], "relaxed_in": "r²SCAN", "starting_structure": "a calculated one from the Alexandria database", "slab": {"atoms": 10, "thickness_A": 18.0, "surface_cell": {"a": 3.3, "b": 3.3, "gamma": 90.0}}}, "ground_state": {"method": "r²SCAN", "program": "dft", "energy_above_hull_meV_per_atom": 18, "magnetic_order": "none"}, "notes_on_the_results": {"notes": ["Another cut of this face gives 1.59 J/m², as the mean of its two sides."]}, "run_times": {"this_property": ["The learned potential PET-OMat, first guess at the structure, which DFT may not use (10 atoms): 7 s on 4 vCPUs (AMD EPYC).", "The learned potential PET-OMat, screening and relaxations of candidate slabs, 3 runs (at most 112 atoms): from 29 s (1 face) to 2.5 min (15 faces) on 16 vCPUs, summing to 3.6 min.", "r²SCAN relaxation in a fixed cell, 5 runs (cell with vacuum): from 8 s (10 atoms, 121 k-points, 3 steps) to 2.5 min (40 atoms, 22 k-points, 6 steps) on 16 vCPUs, summing to 4.2 min.", "r²SCAN single point, 6 runs: from 8 s (10 atoms, 1,156 k-points) to 50 s (40 atoms, 51 k-points, cell with vacuum) on 16 vCPUs, summing to 2.8 min.", "r²SCAN single point, 2 runs (10 atoms, 289 k-points, cell with vacuum): 66 to 67 s each on 4 vCPUs (Intel Xeon).", "Together these used 3.0 vCPU-hours.", "These runs were for 5 cuts of its faces together."]}}